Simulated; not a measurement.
{"formula": "Sc8Te", "space_group": "P-62m", "property": "electron–phonon coupling and superconductivity", "method": {"name": "Harmonic phonons and their coupling to the electrons by linear response in PBEsol, with spin–orbit coupling, and then the isotropic Eliashberg equations, with an assumed μ* of 0.13, the conventional value (arXiv:cond-mat/9604124), which we take at the phonons' root mean square energy", "program": "dft", "known_error": "In our tests on 11 heavy superconductors it gave 0.4 to 3.4 times the measured transition temperatures, and typically 0.8 times."}, "notes": ["The mesh of phonons stands for a supercell 14 Å wide. The electrons' smearing of 0.4 eV, with which the phonons were calculated, can hide a weak charge-density wave. For the sums over the Fermi surface, the phonons and their coupling were interpolated onto a much denser mesh.", "The anisotropic transition temperature is from equations that let the gap vary over the Fermi surface, and follow the density of states away from the Fermi level.", "A transition temperature of zero means that none was found down to 0.1 K.", "It's in PBEsol since we don't run r²SCAN's linear response with spin–orbit coupling."], "caution": "Some of these results are doubtful; see the notes after them.", "structure": {"cell": {"a": 8.477, "c": 3.535}, "sites": [["Sc", "2c", "1/3", "2/3", 0], ["Sc", "3f", 0.2801, 0, 0], ["Sc", "3g", 0.6141, 0, 0.5], ["Te", "1b", 0, 0, 0.5]], "relaxed_in": "r²SCAN", "starting_structure": "a guess, made by putting other elements into another crystal's structure, and relaxing or resizing it with learned potentials"}, "values": {"electron_phonon_coupling_lambda": 0.34, "lambda_by_the_element_that_moves": {"Sc": 0.3, "Te": 0.04}, "three_lowest_branches_share_of_lambda_percent": 25, "most_strongly_coupled_share_of_the_zone_that_gives_half_of_lambda_percent": 39, "superconducting_temperature_K": 0.0, "superconducting_temperature_at_other_mu_star_K": {"0.10": 0.24, "0.16": 0}, "superconducting_temperature_anisotropic_K": 0.11, "sommerfeld_coefficient_with_phonon_enhancement_mJ_per_K2_per_mol_of_formula_units": 31, "states_of_both_spins_at_fermi_level_per_eV_per_atom": 1.1, "plasma_energy_eV": 2.3, "root_mean_square_fermi_speed_1e6_m_per_s": 0.21, "coupling_weighted_logarithmic_mean_phonon_energy_meV": 16, "coupling_weighted_root_mean_square_phonon_energy_meV": 18, "lambda_times_mean_square_phonon_energy_meV2": 110, "phonon_energy_below_which_half_of_lambda_lies_meV": 16, "highest_phonon_energy_meV": 32}, "ground_state": {"method": "r²SCAN", "program": "dft", "energy_above_hull_meV_per_atom": 12, "magnetic_order": "none"}, "notes_on_the_results": {"notes": ["The values aren't for the structure given, but for the one to which it relaxes again in PBEsol without spin–orbit coupling, where its volume is 4.3% smaller.", "With an eighth of the points on the mesh for the Fermi surface, λ comes out within 1%. The full mesh's density of states is within 3% of the converged one. The phonons' own mesh wasn't refined."]}, "run_times": {"this_property": ["PBEsol single point, 2 runs (9 atoms): 7 s (63 k-points) and 22 s (504 k-points) on 4 vCPUs (AMD EPYC).", "PBEsol relaxation (9 atoms, 275 k-points, 6 steps): 24 s on 4 vCPUs (AMD EPYC).", "PBEsol+SOC DFPT electron–phonon coupling with its ground state, Boltzmann resistivity and Eliashberg equations (9 atoms, 128 k-points, 16-point q-mesh, 3,456-point fine k- and q-mesh): 24 min on 60 vCPUs (Intel Xeon).", "Together these used 24 vCPU-hours."]}}